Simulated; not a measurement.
{"formula": "CoNi3", "space_group": "R-3m", "property": "magnetic ground state among collinear orders", "method": {"name": "r²SCAN", "program": "dft", "known_error": "On metals of V to Ni other than oxides and halides in our tests, it told rightly whether a magnet has a net moment or is an antiferromagnet in 82 of 96, made strong magnets' net moments 14% too large on average, and gave moments to 13 of 22 that have no magnetic order. Its competing phases and elements may have used one too. Put on one zero, their energies agreed within 0.13 meV per atom in nine of ten, but about one magnetic run in fifty ended in another state."}, "notes": ["The moments are spins alone, and a site's is that within a sphere whose radius is about 0.4 of its atom's shortest bond.", "A label such as Ni1 counts that element's sites, in the structure's order.", "Moments that are too large can reverse the polarisation's sign, as they do in iron.", "r²SCAN puts the magnetic metals Cr, Fe and Co too low in energy beside many of their compounds, so one that has been made can seem unstable, most of all where that element is among its competing phases.", "In our tests r²SCAN made most magnetic metals' net moments too large, a few by over half. A weak moment can be several times too large, and even a large one may not be real."], "caution": "Some of these results are doubtful; see the notes after them.", "values": {"magnetic_order": "ferromagnetic", "kind_of_order_is_decided_in_this_method": true, "net_moment_μB_per_formula_unit": 3.98, "magnetisation_T": 1.1, "site_moments_μB": {"Co": 1.97, "Ni1": 0.76, "Ni2": 0.78}, "spin_polarisation_at_fermi_level_percent": -73, "list_of_orders": [{"order": "parallel spins", "energy_meV_per_magnetic_atom": 0}, {"order": "spins opposed in none of the Co–Co pairs at 2.46 Å and half of the Ni1–Ni2 pairs at 2.47 Å", "energy_meV_per_magnetic_atom": 25}, {"order": "spins opposed in 2/3 of the Co–Co pairs at 2.46 Å and 2/3 of the Ni1–Ni2 pairs at 2.47 Å (0.3 μB on Ni)", "energy_meV_per_magnetic_atom": 142}]}, "measured": ["Measured on CoNi3 (alloy, Fm-3m): ordered moment 1.9 μB (for Co, neutron diffuse scattering).", "Measured on Co0.25Ni0.75 (alloy, Fm-3m): saturation moment per atom 0.89 μB.", "Measured on CoNi3 (alloy, Fm-3m): saturation moment per atom 0.9625 μB (magnetic induction).", "Measured on Co0.25Ni0.75 (alloy, fcc, Fm-3m): saturation moment per atom 0.876 μB (298 K).", "Measured on Ni3Co (Fm-3m): saturation moment per atom 0.9 μB (extrapolated to 0 K and infinite field, magnetic induction)."], "structure": {"cell": {"a": 2.454, "c": 24.272}, "sites": [["Co", "3a", 0, 0, 0], ["Ni", "3b", 0, 0, 0.5], ["Ni", "6c", 0, 0, 0.2502]], "relaxed_in": "r²SCAN", "starting_structure": "a calculated one from the Alexandria database"}, "ground_state": {"method": "r²SCAN", "program": "dft", "energy_above_hull_meV_per_atom": 16}, "notes_on_the_results": {"notes": ["By their coarse meshes of k-points, the list's energies can be several meV off.", "The polarisation is averaged over about 0.1 eV, and is negative since it favours the minority spin.", "This is the lowest state found from 11 collinear starts. The list's distances and energies, per Co or Ni atom, are from rougher runs with fewer k-points, on the structure relaxed from parallel spins. With the two compared states relaxed and with the full k-points, the best other state lies 24 meV per Co or Ni atom higher. The list leaves out the state without moments, which lies at +243."]}}